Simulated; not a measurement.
{"formula": "NaHgNpBr6", "space_group": "P312", "property": "electric field gradients and quadrupole couplings", "method": {"name": "r²SCAN+U (U = 1 eV on Np)", "program": "dft", "known_error": "These runs use the DFT code's usual PAW data, as the ground state did."}, "notes": ["The gradients are for atoms at rest. Vzz is the tensor's principal value of largest size. A coupling is the size of eQVzz/h, for the isotope's tabulated quadrupole moment Q (Stone, IAEA, INDC(NDS)-0833, 2021).", "Spin–orbit coupling is left out, which can move the gradients at and beside Hg and Np. In our tests it moved some heavy elements' by next to nothing, and Bi's in Bi₂Se₃ by over half.", "We haven't compared a gradient at Hg with measurement, so the known error doesn't cover it.", "The gradients are those of the magnetic state, whose order, uneven filling of the orbitals or slight distortion can give a site a gradient or an asymmetry that the structure's symmetry forbids. Where it makes a site's atoms differ, the largest is given. An NQR line leaves out the hyperfine field of that order, which would split it.", "The remaining notes are on the crystal's structure and ground state.", "The ground state's moments on neptunium are the spins alone, without the orbital moments that spin–orbit coupling brings. The real moments on neptunium, and their order, may be quite different, or they may vanish.", "With spin–orbit coupling a gap in r²SCAN+U is usually too narrow, so it needn't be nearer the real one than the gap without.", "r²SCAN+U can choose the wrong magnetic order, or give one to a crystal that really has none."], "caution": "The crystal's structure or ground state is in some doubt; see the notes after the results.", "values": {"sites": {"Na": {"Vzz_1e21_V_per_m2": 0.062, "asymmetry": 0.39, "isotope": "23Na", "quadrupole_coupling_size_MHz": 0.157, "highest_NQR_line_MHz": 0.08}, "Hg": {"Vzz_1e21_V_per_m2": 1.02, "asymmetry": 0.66, "Vzz_axis": "along c", "isotope": "201Hg", "quadrupole_coupling_size_MHz": 9.54, "highest_NQR_line_MHz": 5.11}, "Np": {"Vzz_1e21_V_per_m2": null}, "Br": {"Vzz_1e21_V_per_m2": 22.7, "asymmetry": 0.52, "isotope": "79Br", "quadrupole_coupling_size_MHz": 170, "highest_NQR_line_MHz": 88.6}}}, "structure": {"cell": {"a": 7.226, "c": 6.379}, "sites": [["Na", "1a", 0, 0, 0], ["Hg", "1d", "1/3", "2/3", 0.5], ["Np", "1e", "2/3", "1/3", 0], ["Br", "6l", 0.3357, -0.002, 0.7438]], "relaxed_in": "r²SCAN+U (U = 1 eV on Np)", "starting_structure": "a calculated one from the Alexandria database"}, "ground_state": {"method": "r²SCAN+U", "program": "dft", "energy_above_hull_meV_per_atom": 80, "magnetic_order": "antiferromagnetic", "kind_of_order_is_decided_in_this_method": false}, "notes_on_the_results": {"notes": ["In 10²¹ V/m², Vzz comes out as −4.67 (asymmetry 0.45) at Np. That isn't given as a value, since the f shell may be partly filled, and this calculation can't be relied on for which of its orbitals are filled.", "The remaining notes are on the crystal's structure and ground state.", "The crystal's relaxation moved far from the starting structure.", "The magnetic order is undecided, since the orders that were compared may have ended in different structures or states.", "An order of the f orbitals strains the crystal by up to 0.6% and shifts atoms by up to 0.02 Å, which is averaged out in the structure that is given.", "The electrons with a U may settle in several states, and this is the lowest that a search found in this cell."]}, "run_times": {"this_property": ["r²SCAN+U single point with electric field gradients (18 atoms, 72 k-points, spin-polarised): 2.5 min on 4 vCPUs (Intel Xeon)."]}}